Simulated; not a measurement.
{"formula": "LaTaN3", "space_group": "Cm", "property": "lattice thermal conductivity", "of": {"temperature_K": 600}, "method": {"name": "the phonons' Boltzmann equation with three-phonon, four-phonon and isotope scattering, and wave-like tunnelling between branches, on forces from r²SCAN", "program": "The DFT code, phono3py 4.13 and FourPhonon 1.3, with our own scripts for the force constants", "known_error": "In our test of r²SCAN near 300 K on 44 crystals that are bonded in three dimensions, it lay typically 13% above single crystals' measured values and 50% above polycrystals', and one in ten was off by a factor of 2."}, "notes": ["The crystal is taken as perfectly ordered, and any mixing of its elements on one kind of site, as in a solid solution, would usually lower the conductivity, and greatly if their masses differ widely.", "The conductivity is a mean over directions, for the perfect lattice as it is at 0 K, whether or not that survives to this temperature.", "The force constants were fitted to the forces in 142 randomly displaced supercells, with Born charges found by perturbation theory with r²SCAN.", "The strongest bonds set the cubic forces' share, which says little of a loosely held atom.", "The carriers' medians are weighted by the heat that each mode carries, and that of the free path needn't be the product of the other two. These medians follow whichever modes still carry the heat, so more scattering can raise them.", "Branches are counted from the lowest at each wavevector.", "The phonons' mesh has 990 wavevectors, and a listed mode's share of the heat is that of all its equivalent wavevectors together. The modes nearest Γ also stand for the longer waves that the mesh misses, so their shares, and those of the lowest frequencies, depend on the mesh.", "Tunnelling between branches is in the conductivity, and is left out of the shares of the heat and of the medians.", "An element's sites are numbered in the order in which the structure lists them.", "Wavevectors q are in the reciprocal axes of the conventional cell.", "The values leave out spin–orbit coupling.", "The remaining notes are on the crystal's structure and ground state.", "The gap in r²SCAN is typically 20 to 30% too narrow, by our tests."], "values": {"conductivity_W_per_m_K": 3.7, "conductivity_by_axis_W_per_m_K": {"a": 3.0, "b": 5.2, "c": 2.7}, "isotopically_pure_conductivity_W_per_m_K": 3.7, "conductivity_in_100_nm_grains_W_per_m_K": 2.9, "conductivity_by_axis_within_one_100_nm_grain_W_per_m_K": {"a": 2.3, "b": 4.2, "c": 2.1}, "frequency_below_which_heat_is_carried_in_100_nm_grains_cm-1": {"50%": 76, "90%": 339}, "percent_of_heat_by_the_lowest_three_branches_in_100_nm_grains": 61, "lattice_thermal_diffusivity_mm2_per_s": 1.3, "isochoric_heat_capacity_MJ_per_m3_K": 2.8, "heat_carriers": {"median_free_path_nm": 16, "median_speed_km_per_s": 2.8, "median_lifetime_ps": 5.5, "percent_of_heat_capacity_that_carries_half_the_heat": 0.95}, "frequency_below_which_heat_is_carried_cm-1": {"50%": 61, "90%": 305}, "percent_of_heat_by_frequency_cm-1": {"0 to 50": 36, "50 to 100": 35, "100 to 150": 10, "150 to 200": 6, "200 to 250": 2, "250 to 300": 1, "300 to 350": 3, "350 to 400": 2, "400 to 450": 1, "over 450": 5}, "percent_of_heat_by_branch": {"1": 20, "2": 30, "3": 20, "4": 3, "5": 1, "6": 2, "7 to 30": 24}, "modes_that_carry_the_most_heat": [{"branch": 2, "at": "q = (1/5, 0, 0)", "equivalent_wavevectors": 2, "frequency_cm-1": 23, "speed_km_per_s": 3.8, "lifetime_ps": 68, "percent_of_heat": 2.9}, {"branch": 2, "at": "q = (1/5, 0, −1/9)", "equivalent_wavevectors": 2, "frequency_cm-1": 25, "speed_km_per_s": 3.4, "lifetime_ps": 73, "percent_of_heat": 2.8}, {"branch": 3, "at": "q = (1/5, 1/11, 0)", "equivalent_wavevectors": 4, "frequency_cm-1": 60, "speed_km_per_s": 5.9, "lifetime_ps": 10, "percent_of_heat": 2.3}, {"branch": 1, "at": "q = (0, 1/11, 0)", "equivalent_wavevectors": 2, "frequency_cm-1": 26, "speed_km_per_s": 3.5, "lifetime_ps": 41, "percent_of_heat": 2.1}, {"branch": 3, "at": "q = (0, 1/11, 0)", "equivalent_wavevectors": 2, "frequency_cm-1": 47, "speed_km_per_s": 6.0, "lifetime_ps": 14, "percent_of_heat": 2.1}, {"branch": 3, "at": "q = (1/5, 1/11, −1/9)", "equivalent_wavevectors": 4, "frequency_cm-1": 61, "speed_km_per_s": 5.8, "lifetime_ps": 9.7, "percent_of_heat": 2.0}, {"branch": 2, "at": "q = (0, 1/11, 0)", "equivalent_wavevectors": 2, "frequency_cm-1": 28, "speed_km_per_s": 3.6, "lifetime_ps": 32, "percent_of_heat": 1.8}, {"branch": 3, "at": "q = (0, 1/11, 1/9)", "equivalent_wavevectors": 4, "frequency_cm-1": 61, "speed_km_per_s": 5.8, "lifetime_ps": 7.8, "percent_of_heat": 1.6}], "heat_capacity_weighted_anharmonic_linewidth_percent_of_frequency": 3.2, "cubic_forces_at_classical_thermal_displacements_percent_of_harmonic": 19, "four_phonon_percent_of_heat_carrying_phonons_scattering": 7, "tunnelling_percent_of_conductivity": 12}, "structure": {"cell": {"a": 12.033, "b": 4.097, "c": 6.015, "beta": 113.26}, "sites": [["La", "2a", 0, 0, 0], ["La", "2a", 0.216, 0, 0.6355], ["Ta", "2a", 0.4575, 0, 0.4362], ["Ta", "2a", 0.749, 0, 0.1481], ["N", "2a", 0.2565, 0, 0.2246], ["N", "2a", 0.4321, 0, 0.7579], ["N", "2a", 0.5611, 0, 0.8002], ["N", "2a", 0.5904, 0, 0.3187], ["N", "2a", 0.7835, 0, 0.8726], ["N", "2a", 0.9282, 0, 0.3757]], "relaxed_in": "r²SCAN", "starting_structure": "a calculated one from the Alexandria database"}, "ground_state": {"method": "r²SCAN", "program": "dft", "energy_above_hull_meV_per_atom": 62, "magnetic_order": "none"}, "notes_on_the_results": {"notes": ["The conductivity would be 7% higher without four-phonon scattering, and 1% lower in the relaxation-time approximation.", "Our own correction for the longest sound waves, which phono3py's mesh samples poorly, gives 11% of the conductivity.", "The grains' walls are taken to scatter every phonon. The conductivity in grains includes 0.44 W/(m K) of tunnelling, which was calculated again with the walls' scattering added to the modes' widths. The values by axis within one grain include tunnelling.", "Tunnelling isn't calculated again for the mean values without four-phonon scattering and with one isotope of each element, but is held at 0.44 W/(m K).", "By the fitted force constants, the lowest optical mode at Γ is 91 cm⁻¹, moving the atoms mostly along c, with 53% of its kinetic energy on La (31% on La1 and 23% on La2) and 42% on Ta (29% on Ta2 and 13% on Ta1); and the lowest mode of the waves that double the cell, at the zone-boundary point q = (1, 0, 0), is 48 cm⁻¹, moving the atoms mostly along c, with 57% of its kinetic energy on Ta (36% on Ta2 and 21% on Ta1) and 34% on La (23% on La2 and 11% on La1). A mode can be low because its atoms are heavy, so these shares needn't show which atom is held most loosely.", "A separate calculation of its harmonic spectrum, by frozen waves, found no imaginary mode at its own wavevectors."]}, "run_times": {"this_property": ["Drawing of randomly displaced supercells: 1 s on 4 vCPUs (AMD EPYC).", "r²SCAN single point, 82 runs: from 6 s (50 atoms, 8 k-points) to 27 s (50 atoms, 12 k-points) on 16 vCPUs, summing to 18 min.", "r²SCAN single point, 64 runs: from 11 s (30 atoms, 12 k-points) to 32 s (30 atoms, 18 k-points) on 4 vCPUs, summing to 20 min.", "r²SCAN DFPT permittivity and Born charges with their ground state (10 atoms, 120 k-points, further k-points of its own for the field's response): 27 s on 16 vCPUs (Intel Xeon).", "phono3py and FourPhonon, phonon Boltzmann transport with three-phonon scattering and randomly sampled four-phonon processes, after a fit of force constants to given forces (10 atoms, 990 three-phonon q-points): 5.0 min on 16 vCPUs (AMD EPYC).", "Together these used 7.7 vCPU-hours."]}}